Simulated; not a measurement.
{"formula": "Bi4GeTe7", "space_group": "P-3m1", "property": "a calculation that gave no result", "of": "an insulator's gap by self-consistent GW, with excitons in the screening", "method": {"name": "QSGW with the vertex, starting from the crystal as relaxed in r²SCAN+rVV10", "program": "Our DFT code; VASP 6.6.1", "in_general": "Quasiparticle self-consistent GW, with a vertex that adds the attraction between electrons and holes to its screening, and so removes most of plain QSGW's excess. A like method missed measured gaps by 0.3 eV on average over 101 crystals (Großmann and colleagues, 2025). Spin–orbit coupling and phonons, which both narrow gaps, are left out. Our DFT code calculates the first step and VASP the further cycles. Our own scripts extrapolate the first step in plane waves and k-points, add the cycles' change, corrected for their coarse mesh, and interpolate onto denser bands.", "caveats": ["The real crystal has Ge and Bi partly mixed. This is an ordered model of it."]}, "notes": ["Its times may leave out other runs that it had begun."], "structure": {"cell": {"a": 4.359, "c": 24.436}, "sites": [["Bi", "2d", "1/3", "2/3", 0.1523], ["Bi", "2d", "1/3", "2/3", 0.4159], ["Ge", "1a", 0, 0, 0], ["Te", "1b", 0, 0, 0.5], ["Te", "2c", 0, 0, 0.2231], ["Te", "2d", "1/3", "2/3", 0.6549], ["Te", "2d", "1/3", "2/3", 0.9329]], "relaxed_in": "r²SCAN+rVV10", "starting_structure": "a calculated one from the Materials Project"}, "notes_on_the_results": {"notes": ["It stopped with an error."]}, "run_times": {"this_calculation": ["Our DFT code, G₀W₀@HSE06 quasiparticle energies with their ground state (12 atoms, 16 k-points, 1,006 bands, 100 eV screening cutoff): 68 s on 16 vCPUs (AMD EPYC).", "Our DFT code, G₀W₀@HSE06 quasiparticle energies with their ground state (12 atoms, 36 k-points, 1,006 bands, 100 eV screening cutoff): 2.0 min on 60 vCPUs (AMD EPYC).", "Our DFT code, G₀W₀@r²SCAN quasiparticle energies with their ground state, 2 runs (12 atoms, 4 k-points): 18 s (1,006 bands, 100 eV screening cutoff) and 40 s (1,092 bands, 105 eV screening cutoff) on 4 vCPUs (AMD EPYC).", "Our DFT code, G₀W₀@r²SCAN quasiparticle energies with their ground state (12 atoms, 4 k-points, 3,937 bands, 260 eV screening cutoff): 96 s on 60 vCPUs (Intel Xeon).", "Our DFT code, G₀W₀@r²SCAN quasiparticle energies with their ground state (12 atoms, 4 k-points, 2,044 bands, 165 eV screening cutoff): 36 s on 16 vCPUs (Intel Xeon).", "Our DFT code, r²SCAN+rVV10 single point with band energies (12 atoms, 98 k-points, bands at 5 k-points): 15 s on 4 vCPUs (AMD EPYC)."]}}